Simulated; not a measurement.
{"formula": "Ti2NbCu2Zn2", "space_group": "C2/m", "property": "relaxed structure and formation energy", "method": {"name": "r²SCAN", "program": "dft", "known_error": "On alloys and other crystals with few anions or none in our tests, it missed measured formation enthalpies by 0.05 eV per atom and volumes by 1.5% on average. Its competing phases and elements may have used any of our builds. Put on one zero, their energies agreed within 0.13 meV per atom in nine of ten, but about one magnetic run in fifty ended in another state."}, "notes": ["A learned potential took the relaxation's first steps, and DFT finished it. No distortion of lower symmetry was looked for, except any that an order of spins or orbitals brings, so the crystal may be unstable against one.", "The hull is built from a list of measured and predicted phases of these elements, in the same method. Most of those were relaxed by a learned potential and then loosely by DFT, which in a few left the potential's cell as it was.", "In our tests the cohesive energies of 22 transition metals missed by 0.4 eV per atom on average, and a compound carries its elements' errors in proportion.", "The states at the Fermi level are averaged over about 0.1 eV.", "Our list of phases has no other structure of this formula, so none was compared.", "r²SCAN can give a metal moments that are too large, or that the real one lacks, and can choose the wrong order."], "values": {"formation_energy_eV_per_atom": -0.111, "energy_above_hull_meV_per_atom": 77, "cohesive_energy_eV_per_atom": 3.9, "band_gap_eV": 0.0, "states_at_fermi_level_per_eV_per_atom": 0.56, "unenhanced_sommerfeld_coefficient_mJ_per_K2_per_mol_of_atoms": 1.33, "density_g_per_cm3": 7.28, "volume_Å3_per_atom": 14.55, "magnetic_order": "antiferromagnetic", "kind_of_order_is_decided_in_this_method": true, "net_moment_μB_per_formula_unit": 0.0, "dimensions_of_bonding": 3, "is_polar": false, "nearest_neighbours_Å": {"Cu–Cu": 2.47, "Cu–Zn": 2.55, "Ti–Cu": 2.58, "Nb–Cu": 2.67}, "neighbours": {"Ti": "5 Cu (2 at 2.58, 1 at 2.63 and 2 at 2.97 Å), 4 Zn (1 at 2.74, 1 at 2.75 and 2 at 2.78 Å), 2 Nb at 2.75 Å and 1 Ti at 2.85 Å", "Nb": "2 Cu at 2.67 Å, 4 Ti at 2.75 Å and 6 Zn at 2.88 Å [cuboctahedron]", "Cu": "1 Cu at 2.47 Å, 3 Zn (1 at 2.55 and 2 at 2.60 Å), 5 Ti (2 at 2.58, 1 at 2.63 and 2 at 2.97 Å) and 1 Nb at 2.67 Å", "Zn": "3 Cu (1 at 2.55 and 2 at 2.60 Å), 4 Ti (1 at 2.74, 1 at 2.75 and 2 at 2.78 Å), 3 Nb at 2.88 Å and 2 Zn at 3.00 Å"}, "lowest_mixture_of_other_formulas": [{"formula": "Ti3Cu4", "space_group": "I4/mmm", "share_of_atoms": 0.389, "formation_energy_eV_per_atom": -0.14, "structure_is_from": "the Materials Project"}, {"formula": "Nb6Zn7", "space_group": "R-3m", "share_of_atoms": 0.309, "formation_energy_eV_per_atom": -0.204, "structure_is_from": "the Materials Project"}, {"formula": "TiZn", "space_group": "P4/mmm", "share_of_atoms": 0.175, "formation_energy_eV_per_atom": -0.263, "structure_is_by_analogy": true}, {"formula": "TiCu2Zn", "space_group": "Fm-3m", "share_of_atoms": 0.127, "formation_energy_eV_per_atom": -0.19, "structure_is_from": "the Materials Project"}], "energy_above_that_mixture_meV_per_atom": 77}, "structure": {"cell": {"a": 8.948, "b": 4.087, "c": 5.576, "beta": 92.47}, "sites": [["Ti", "4i", 0.4056, 0, 0.2874], ["Nb", "2a", 0, 0, 0], ["Cu", "4i", 0.131, 0, 0.4387], ["Zn", "4i", 0.2973, 0, 0.8209]], "relaxed_in": "r²SCAN", "before_relaxation": {"source": "a calculated one from the Alexandria database", "space_group": "C2/m", "cell": {"a": 9.001, "b": 4.067, "c": 5.7, "beta": 92.94}, "sites": [["Ti", "4i", 0.4061, 0, 0.2829], ["Nb", "2a", 0, 0, 0], ["Cu", "4i", 0.1316, 0, 0.4398], ["Zn", "4i", 0.2966, 0, 0.8234]]}}, "notes_on_the_results": {"notes": ["The formation energy is relative to ω-Ti (lower in r²SCAN than its usual form), bcc Nb, fcc Cu and hcp Zn."]}, "run_times": {"relaxation_and_ground_state": ["The learned potential PET-MAD, first guess at the structure, which DFT may not use (7 atoms): 14 s on 4 vCPUs (AMD EPYC).", "r²SCAN single point, 2 runs (7 atoms): 12 s (120 k-points, spin-polarised) and 13 s (480 k-points, light settings) on 4 vCPUs.", "r²SCAN single point, 15 runs (spin-polarised): from 9 s (7 atoms, 480 k-points, light settings) to 40 s (14 atoms, 480 k-points) on 16 vCPUs, summing to 5.2 min.", "r²SCAN relaxation, 2 runs (spin-polarised, 6 steps): 24 s (7 atoms, 480 k-points) and 47 s (14 atoms, 225 k-points) on 16 vCPUs (AMD EPYC).", "r²SCAN single point, 3 runs (14 atoms, 240 k-points, spin-polarised, light settings): 38 to 58 s each on 16 vCPUs (AMD EPYC), summing to 2.6 min.", "r²SCAN single point with band energies (14 atoms, 480 k-points, bands at 315 k-points, spin-polarised): 79 s on 16 vCPUs (Intel Xeon).", "Together these used 2.8 vCPU-hours."]}}